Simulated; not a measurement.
{"series": "decomposition of an adsorbed fragment, as the crystal changes (reaction: AsH₂* → AsH* + H*; face: (110); cover of the other sites: none; site: two bonded surface atoms; other atom's group: H)", "what_changes": "the crystal", "about": "These values are gathered from the members' own records, and the series may have further members that aren't given here. A pair of members is compared in the methods that have both. The methods disagree on it if two put it in opposite orders, each by more than any stated margin, and it's otherwise too close to tell if one is within that margin. Signs are counted likewise. A percentage is null where the mean size is within the margin. Agreement between methods doesn't show that they're right.", "quantities": [{"quantity": "the barrier from the lowest earlier minimum on the surface to the saddle, in eV", "methods_and_checks": ["Plane-wave PAW DFT on slabs in the DFT code, with no zero-point terms. A learned potential proposed the structures, r²SCAN+rVV10 converged them, and any other method is a single point on those. This sort of step missed our check against measurements. Against a barrier that we estimated from the measured lifetime of SiH₃ on Si(001) and an assumed prefactor, with zero-point terms added and the lowest of our mechanisms, r²SCAN+rVV10 was 0.34 eV too low (36% of its size). On the same structures the error was 0.34 eV (37%) in HSE06-D3(BJ), 0.53 eV (56%) in rev-vdW-DF2, 0.40 eV (43%) in RPBE. RPBE has no dispersion term, so can put a state that dispersion binds, as it does a large adsorbed molecule, far too high. The methods' agreement is therefore also counted without it."], "members": [{"member": "AlAs, at two bonded surface atoms (Al–AsH₂ and As–H)", "note": "Its own record lists a doubt.", "r²SCAN+rVV10": 1.43, "HSE06-D3(BJ)": 1.42, "rev-vdW-DF2": 1.33, "RPBE": 1.47}, {"member": "GaAs, at two bonded surface atoms (Ga–AsH₂ and As–H)", "note": "Its own record lists a doubt.", "r²SCAN+rVV10": 1.68, "HSE06-D3(BJ)": 1.71, "rev-vdW-DF2": 1.44, "RPBE": 1.55}, {"member": "GaSb, at two bonded surface atoms (Ga–AsH₂ and Sb–H)", "note": "Its own record lists a doubt.", "r²SCAN+rVV10": 1.57, "HSE06-D3(BJ)": 1.6, "rev-vdW-DF2": 1.38, "RPBE": 1.54}, {"member": "InAs, at two bonded surface atoms (In–AsH₂ and As–H)", "note": "Its own record lists a doubt.", "r²SCAN+rVV10": 1.19, "HSE06-D3(BJ)": 1.24, "rev-vdW-DF2": 1.09, "RPBE": 1.29, "ωB97M-V": 1.71}, {"member": "InP, at two bonded surface atoms (In–AsH₂ and P–H)", "r²SCAN+rVV10": 1.15, "HSE06-D3(BJ)": 1.23, "rev-vdW-DF2": 1.08, "RPBE": 1.26, "ωB97M-V": 1.68}], "agreement": {"margin": 0.03, "all methods but RPBE": {"on_each_member's_sign": {"agree": 5, "disagree": 0}, "on_each_pair's_order": {"agree": 9, "disagree": 0, "too_close_to_tell": 1}}, "all methods": {"on_each_member's_sign": {"agree": 5, "disagree": 0}, "on_each_pair's_order": {"agree": 8, "disagree": 0, "too_close_to_tell": 2}}, "HSE06-D3(BJ) against r²SCAN+rVV10": {"on_each_member's_sign": {"agree": 5, "disagree": 0}, "on_each_pair's_order": {"agree": 9, "disagree": 0, "too_close_to_tell": 1}, "mean_difference": 0.036, "mean_absolute_difference_as_percent_of_the_mean_size": 2.8, "mean_absolute_difference_in_changes_between_members_as_percent_of_their_mean_size": 13.9}, "rev-vdW-DF2 against r²SCAN+rVV10": {"on_each_member's_sign": {"agree": 5, "disagree": 0}, "on_each_pair's_order": {"agree": 9, "disagree": 0, "too_close_to_tell": 1}, "mean_difference": -0.14, "mean_absolute_difference_as_percent_of_the_mean_size": 10.0, "mean_absolute_difference_in_changes_between_members_as_percent_of_their_mean_size": 29.9}, "ωB97M-V against r²SCAN+rVV10": {"on_each_member's_sign": {"agree": 2, "disagree": 0}, "on_each_pair's_order": {"agree": 0, "disagree": 0, "too_close_to_tell": 1}, "mean_difference": 0.525, "mean_absolute_difference_as_percent_of_the_mean_size": 44.9, "mean_absolute_difference_in_changes_between_members_as_percent_of_their_mean_size": 25.0}, "RPBE against r²SCAN+rVV10": {"on_each_member's_sign": {"agree": 5, "disagree": 0}, "on_each_pair's_order": {"agree": 8, "disagree": 0, "too_close_to_tell": 2}, "mean_difference": 0.018, "mean_absolute_difference_as_percent_of_the_mean_size": 5.8, "mean_absolute_difference_in_changes_between_members_as_percent_of_their_mean_size": 42.4}}}, {"quantity": "the largest rise on the whole way from the reactants to the products, any desorption included, in eV", "methods_and_checks": ["Plane-wave PAW DFT on slabs in the DFT code, with no zero-point terms. A learned potential proposed the structures, r²SCAN+rVV10 converged them, and any other method is a single point on those. This sort of step missed our check against measurements. Against a barrier that we estimated from the measured lifetime of SiH₃ on Si(001) and an assumed prefactor, with zero-point terms added and the lowest of our mechanisms, r²SCAN+rVV10 was 0.34 eV too low (36% of its size). On the same structures the error was 0.34 eV (37%) in HSE06-D3(BJ), 0.53 eV (56%) in rev-vdW-DF2, 0.40 eV (43%) in RPBE. RPBE has no dispersion term, so can put a state that dispersion binds, as it does a large adsorbed molecule, far too high. The methods' agreement is therefore also counted without it."], "members": [{"member": "AlAs, at two bonded surface atoms (Al–AsH₂ and As–H)", "note": "Its own record lists a doubt.", "r²SCAN+rVV10": 1.43, "HSE06-D3(BJ)": 1.42, "rev-vdW-DF2": 1.33, "RPBE": 1.47}, {"member": "GaAs, at two bonded surface atoms (Ga–AsH₂ and As–H)", "note": "Its own record lists a doubt.", "r²SCAN+rVV10": 1.68, "HSE06-D3(BJ)": 1.71, "rev-vdW-DF2": 1.44, "RPBE": 1.55}, {"member": "GaSb, at two bonded surface atoms (Ga–AsH₂ and Sb–H)", "note": "Its own record lists a doubt.", "r²SCAN+rVV10": 1.57, "HSE06-D3(BJ)": 1.6, "rev-vdW-DF2": 1.38, "RPBE": 1.54}, {"member": "InAs, at two bonded surface atoms (In–AsH₂ and As–H)", "note": "Its own record lists a doubt.", "r²SCAN+rVV10": 1.19, "HSE06-D3(BJ)": 1.24, "rev-vdW-DF2": 1.09, "RPBE": 1.29, "ωB97M-V": 1.71}, {"member": "InP, at two bonded surface atoms (In–AsH₂ and P–H)", "r²SCAN+rVV10": 1.15, "HSE06-D3(BJ)": 1.23, "rev-vdW-DF2": 1.08, "RPBE": 1.26, "ωB97M-V": 1.68}], "agreement": {"margin": 0.03, "all methods but RPBE": {"on_each_member's_sign": {"agree": 5, "disagree": 0}, "on_each_pair's_order": {"agree": 9, "disagree": 0, "too_close_to_tell": 1}}, "all methods": {"on_each_member's_sign": {"agree": 5, "disagree": 0}, "on_each_pair's_order": {"agree": 8, "disagree": 0, "too_close_to_tell": 2}}, "HSE06-D3(BJ) against r²SCAN+rVV10": {"on_each_member's_sign": {"agree": 5, "disagree": 0}, "on_each_pair's_order": {"agree": 9, "disagree": 0, "too_close_to_tell": 1}, "mean_difference": 0.036, "mean_absolute_difference_as_percent_of_the_mean_size": 2.8, "mean_absolute_difference_in_changes_between_members_as_percent_of_their_mean_size": 13.9}, "rev-vdW-DF2 against r²SCAN+rVV10": {"on_each_member's_sign": {"agree": 5, "disagree": 0}, "on_each_pair's_order": {"agree": 9, "disagree": 0, "too_close_to_tell": 1}, "mean_difference": -0.14, "mean_absolute_difference_as_percent_of_the_mean_size": 10.0, "mean_absolute_difference_in_changes_between_members_as_percent_of_their_mean_size": 29.9}, "ωB97M-V against r²SCAN+rVV10": {"on_each_member's_sign": {"agree": 2, "disagree": 0}, "on_each_pair's_order": {"agree": 0, "disagree": 0, "too_close_to_tell": 1}, "mean_difference": 0.525, "mean_absolute_difference_as_percent_of_the_mean_size": 44.9, "mean_absolute_difference_in_changes_between_members_as_percent_of_their_mean_size": 25.0}, "RPBE against r²SCAN+rVV10": {"on_each_member's_sign": {"agree": 5, "disagree": 0}, "on_each_pair's_order": {"agree": 8, "disagree": 0, "too_close_to_tell": 2}, "mean_difference": 0.018, "mean_absolute_difference_as_percent_of_the_mean_size": 5.8, "mean_absolute_difference_in_changes_between_members_as_percent_of_their_mean_size": 42.4}}}, {"quantity": "the reaction energy, in eV", "methods_and_checks": ["Plane-wave PAW DFT on slabs in the DFT code, with no zero-point terms. A learned potential proposed the structures, r²SCAN+rVV10 converged them, and any other method is a single point on those. This sort of step missed our check against measurements. Against a barrier that we estimated from the measured lifetime of SiH₃ on Si(001) and an assumed prefactor, with zero-point terms added and the lowest of our mechanisms, r²SCAN+rVV10 was 0.34 eV too low (36% of its size). On the same structures the error was 0.34 eV (37%) in HSE06-D3(BJ), 0.53 eV (56%) in rev-vdW-DF2, 0.40 eV (43%) in RPBE. RPBE has no dispersion term, so can put a state that dispersion binds, as it does a large adsorbed molecule, far too high. The methods' agreement is therefore also counted without it."], "members": [{"member": "AlAs, at two bonded surface atoms (Al–AsH₂ and As–H)", "note": "Its own record lists a doubt.", "r²SCAN+rVV10": 0.02, "HSE06-D3(BJ)": -0.01, "rev-vdW-DF2": -0.03, "RPBE": 0.11}, {"member": "GaAs, at two bonded surface atoms (Ga–AsH₂ and As–H)", "note": "Its own record lists a doubt.", "r²SCAN+rVV10": 0.13, "HSE06-D3(BJ)": 0.12, "rev-vdW-DF2": 0.08, "RPBE": 0.19}, {"member": "GaSb, at two bonded surface atoms (Ga–AsH₂ and Sb–H)", "note": "Its own record lists a doubt.", "r²SCAN+rVV10": 0.17, "HSE06-D3(BJ)": 0.17, "rev-vdW-DF2": 0.12, "RPBE": 0.18}, {"member": "InAs, at two bonded surface atoms (In–AsH₂ and As–H)", "note": "Its own record lists a doubt.", "r²SCAN+rVV10": 0.35, "HSE06-D3(BJ)": 0.36, "rev-vdW-DF2": 0.3, "RPBE": 0.4, "ωB97M-V": 0.46}, {"member": "InP, at two bonded surface atoms (In–AsH₂ and P–H)", "r²SCAN+rVV10": 0.15, "HSE06-D3(BJ)": 0.16, "rev-vdW-DF2": 0.12, "RPBE": 0.24, "ωB97M-V": 0.26}], "agreement": {"margin": 0.03, "all methods but RPBE": {"on_each_member's_sign": {"agree": 4, "disagree": 0, "too_close_to_tell": 1}, "on_each_pair's_order": {"agree": 8, "disagree": 0, "too_close_to_tell": 2}}, "all methods": {"on_each_member's_sign": {"agree": 4, "disagree": 0, "too_close_to_tell": 1}, "on_each_pair's_order": {"agree": 7, "disagree": 0, "too_close_to_tell": 3}}, "HSE06-D3(BJ) against r²SCAN+rVV10": {"on_each_member's_sign": {"agree": 4, "disagree": 0, "too_close_to_tell": 1}, "on_each_pair's_order": {"agree": 8, "disagree": 0, "too_close_to_tell": 2}, "mean_difference": -0.004, "mean_absolute_difference_as_percent_of_the_mean_size": 7.3, "mean_absolute_difference_in_changes_between_members_as_percent_of_their_mean_size": 14.3}, "rev-vdW-DF2 against r²SCAN+rVV10": {"on_each_member's_sign": {"agree": 4, "disagree": 0, "too_close_to_tell": 1}, "on_each_pair's_order": {"agree": 8, "disagree": 0, "too_close_to_tell": 2}, "mean_difference": -0.046, "mean_absolute_difference_as_percent_of_the_mean_size": 28.0, "mean_absolute_difference_in_changes_between_members_as_percent_of_their_mean_size": 5.7}, "ωB97M-V against r²SCAN+rVV10": {"on_each_member's_sign": {"agree": 2, "disagree": 0}, "on_each_pair's_order": {"agree": 1, "disagree": 0}, "mean_difference": 0.11, "mean_absolute_difference_as_percent_of_the_mean_size": 44.0, "mean_absolute_difference_in_changes_between_members_as_percent_of_their_mean_size": 0.0}, "RPBE against r²SCAN+rVV10": {"on_each_member's_sign": {"agree": 4, "disagree": 0, "too_close_to_tell": 1}, "on_each_pair's_order": {"agree": 7, "disagree": 0, "too_close_to_tell": 3}, "mean_difference": 0.06, "mean_absolute_difference_as_percent_of_the_mean_size": 36.6, "mean_absolute_difference_in_changes_between_members_as_percent_of_their_mean_size": 28.6}}}]}